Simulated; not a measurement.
{"formula": "Rb6HgSe4", "space_group": "P6_3mc", "property": "relaxed structure and formation energy", "method": {"name": "r²SCAN+rVV10", "program": "dft"}, "notes": ["A learned potential took the relaxation's first steps, and DFT finished it. No distortion of lower symmetry was looked for, except any that an order of spins or orbitals brings, so the crystal may be unstable against one.", "The values with spin–orbit coupling rest on a further run, with no atom moved. All the others leave it out.", "The hull is built from a list of measured and predicted phases of these elements, in the same method. Most of those were relaxed by a learned potential and then loosely by DFT, which in a few left the potential's cell as it was.", "A label such as Rb1 counts that element's sites, in the structure's order.", "The formation energy is relative to bcc Rb, solid Hg and trigonal Se.", "Our list of phases has no other structure of this formula, so none was compared.", "The gap in r²SCAN+rVV10 is typically 20 to 30% too narrow, by our tests."], "values": {"formation_energy_eV_per_atom": -1.179, "energy_above_hull_meV_per_atom": 0, "cohesive_energy_eV_per_atom": 2.68, "band_gap_eV": 1.63, "gap_is_direct": true, "least_direct_gap_eV": 1.63, "density_g_per_cm3": 4.23, "volume_Å3_per_atom": 36.72, "magnetic_order": "none", "formation_energy_with_spin_orbit_eV_per_atom": -1.181, "band_gap_with_spin_orbit_eV": 1.56, "least_direct_gap_with_spin_orbit_eV": 1.56, "dimensions_of_bonding": 3, "is_polar": true, "nearest_neighbours_Å": {"Hg–Se": 2.73, "Rb–Se": 3.35}, "neighbours": {"Rb1": "4 Se (2 at 3.35, 1 at 3.38 and 1 at 3.43 Å) [RbSe₄, with angles of 81, 106, 107 and 136°]", "Rb2": "6 Se at 3.45 to 3.96 Å, 1 Hg at 3.69 Å and 2 Rb at 3.78 Å [RbSe₆ octahedron, uneven bonds, angles 71 to 99°]", "Hg": "4 Se (3 at 2.73 and 1 at 2.75 Å) [HgSe₄ tetrahedron]", "Se1": "1 Hg at 2.75 Å and 9 Rb (3 at 3.43, 3 at 3.50 and 3 at 3.96 Å)", "Se2": "1 Hg at 2.73 Å and 7 Rb at 3.35 to 3.66 Å"}, "lowest_mixture_of_other_formulas": [{"formula": "Rb2Se", "space_group": "Pnma", "share_of_atoms": 0.545, "formation_energy_eV_per_atom": -1.264, "structure_is_by_analogy": true}, {"formula": "Rb2HgSe2", "space_group": "Pbam", "share_of_atoms": 0.455, "formation_energy_eV_per_atom": -1.003, "structure_is_by_analogy": true}], "energy_above_that_mixture_meV_per_atom": -33}, "measured": ["Measured: density 4.192 g/cm³ (hexagonal, X-ray density).", "Measured: density 4.19 g/cm³ (hexagonal, directly measured density).", "Measured: density 4.192 g/cm³ (hexagonal, X-ray density, X-ray diffraction)."], "structure": {"cell": {"a": 10.73, "c": 8.102}, "sites": [["Rb", "6c", 0.1494, 0.8506, 0], ["Rb", "6c", 0.4756, 0.5244, 0.3185], ["Hg", "2b", "1/3", "2/3", 0.6949], ["Se", "2b", "1/3", "2/3", 0.0345], ["Se", "6c", 0.1931, 0.8069, 0.595]], "relaxed_in": "r²SCAN+rVV10", "before_relaxation": {"source": "a calculated one from the Materials Project", "space_group": "P6_3mc", "cell": {"a": 10.783, "c": 8.302}, "sites": [["Rb", "6c", 0.1491, 0.8509, 0], ["Rb", "6c", 0.4732, 0.5268, 0.3262], ["Hg", "2b", "1/3", "2/3", 0.7047], ["Se", "2b", "1/3", "2/3", 0.0386], ["Se", "6c", 0.1932, 0.8068, 0.6042]]}}, "notes_on_the_results": {"notes": ["The Rb₂Se in the mixture lies 3 meV per atom below a measured form, which is in space group Fm-3m (COD 1535077).", "The relaxed crystal is itself among the listed phases, one from the Materials Project, and the Materials Project or the COD lists a sample in its space group.", "No moments survive from a start with parallel spins.", "The band gap is direct, at Γ."], "on_the_method": {"known_error": "On compounds with a large volume per atom in our tests, it missed measured formation enthalpies by 0.06 eV per atom and volumes by 1.7% on average. Its competing phases and elements may have used any of our builds. Put on one zero, their energies agreed within 0.13 meV per atom in nine of ten, but about one magnetic run in fifty ended in another state."}}, "run_times": {"relaxation_and_ground_state": ["r²SCAN+rVV10 single point (22 atoms, 3×3×3 k-mesh, spin-polarised): 20 s on 16 vCPUs (AMD EPYC).", "r²SCAN+rVV10 single point (22 atoms, 12 k-points): 18 s on 4 vCPUs (AMD EPYC).", "r²SCAN+rVV10 relaxation, 2 runs (22 atoms): 20 s (3×3×3 k-mesh, 6 steps) and 20 s (80 k-points, 2 steps) on 16 vCPUs (AMD EPYC).", "r²SCAN+rVV10 single point with band energies, 2 runs (22 atoms, 3×3×3 k-mesh): 10 s (bands at 4 k-points) and 21 s (bands at 28 k-points) on 16 vCPUs (AMD EPYC).", "r²SCAN+rVV10+SOC single point with band energies (22 atoms, 12 k-points, bands at 9 k-points): 35 s on 16 vCPUs (AMD EPYC).", "Together these used 35 vCPU-minutes."]}}